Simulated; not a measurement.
{"property": "binding of a point defect to a dislocation", "host": "InP", "host_structure": "zinc-blende", "dislocation": "perfect 60° dislocation", "burgers_vector": "1/2⟨110⟩, 4.18 Å long", "line": "⟨110⟩", "glide_plane": "{111}", "core": "In core", "form": "glide set, with a 5/7 ring and a single period (rings as seen along the line)", "defect": "N in place of P", "series": ["Substitutes for P, and its vacancy, at the perfect 60° dislocation (In core) in InP, by defect", "N in place of P at the dislocations of InP, by dislocation"], "definition": "The defect's energy in the perfect crystal less that at its best place found at the core, each over the same cell without it, so that a positive value means attraction. The defect is defined by the atoms added and removed, and may take any shape. The main value has the Fermi level at the middle of each method's own gap, and on each side the charge that HSE06 makes stable there, among those found. The cores' own bands keep their filling.", "cell": "A periodic cell of 576 atoms, 16.7 Å long along the line, has two straight dislocations of opposite sign. Each lies 20 Å from the nearest other, and the cell was strained to cancel its mean stress, except along the line. They were begun undissociated, and the cell is too small for widely split partials. The two cores are chemically unlike, and can carry opposite charges, which shifts each one's electrostatic potential. One dislocation takes the defect.", "method": "Plane-wave PAW DFT in our DFT code, at 0 K, with no vibrations or spin–orbit coupling. Every run has a cutoff of 330 eV (the middle of its fade, and below the program's default for many elements) and Gaussian smearing of 0.01 eV. r²SCAN relaxed the structures, at its own lattice. The values in HSE06 and a dielectric-dependent r²SCAN hybrid (10.3% exact exchange, which is 1/ε∞ in r²SCAN) are single points on those. Each supercell's energy follows our DFT code's search for lower electronic states, magnetic ones included. The reference is a perfect supercell of 576 atoms with the same length along the line. Forces are under 0.02 eV/Å, at the k-point (¼, ¼, ¼). Charged cells have Kumagai and Oba's correction, with r²SCAN's static permittivity (a mean of 12.7), and the two cells are aligned by the potential at the atoms farthest from the cores. A charge counts only where our own test finds its carriers bound to the defect, and not spread through the cell or along a core. A carrier that only a hybrid's own relaxation would trap is missed.", "search": "At the core the learned potential PET-MAD made 57 relaxations, from unlike sites and from random leaps. At each charge of the main search another learned potential relaxed 37 starts. DFT relaxed 23 structures: the lowest of those and some sites picked for their strain or bonding, and at other charges its own lowest and some with a bond opened. The perfect crystal was searched likewise, with 5 in DFT.", "known_errors": "This kind of calculation missed its small check against measurements. In Si, r²SCAN binds neutral O 44% and neutral B 90% more strongly than measured, and neutral Au 53% more weakly, though measurements average over sites. A weaker check of sites, mostly against images of nitride alloys, passed with 9 of 10: in eight cases in GaN, AlN and diamond (four from one experiment) r²SCAN puts the solute on the observed side of the core, as its size alone would, and in GaN it picks the dislocation that gathers more Al, but not the one that gathers more Mg. Binding energies in other hosts, and the charge levels, are unchecked. In 15 repeats, a cell with 1.8 times the atoms changed r²SCAN's binding by 0.025 eV (3%) on average, and by up to 0.08 eV (20%) for a charged dopant in GaAs. In 5, a longer line changed it by 0.016 eV (1%) on average. In 29 random cases, two searches from different seeds, one twice as wide and neither with exchanges of atoms, gave main values within 0.05 eV in 25. For a vacancy and an interstitial in SiC they differed by 0.6 and 0.7 eV (19 and 66%). In 6 cases the energy at some charge differed by over 0.1 eV, so the other charges and the levels are less sure. On 67 bindings in 14 semiconductors, r²SCAN in VASP differed by 0.024 eV (2%) on average, and at most by 0.18 eV (43%), for Cu in InP. That leaves out five in which VASP ended in another spin state, and those in which it gave no value. In 58 tests of r²SCAN, PBEsol and RPBE on small cells, these settings gave forces within 0.5% of those at 600 eV with the default cores.", "charge": {"at_the_core": 0, "in_the_perfect_crystal": 0}, "binding_energy_eV": {"r²SCAN": 0.61, "HSE06": 0.67, "dielectric-dependent r²SCAN hybrid": 0.65}, "agreement": "All find attraction. They span 0.06 eV, or 9% of their mean size.", "by_charge": {"+2": {"r²SCAN at the core": "leaves holes in a band", "r²SCAN in the perfect crystal": "leaves holes in a band"}, "0": {"r²SCAN at the core": "4 In at 2.19–2.22 Å, 0.0 μB", "r²SCAN in the perfect crystal": "4 In at 2.25 Å, 0.0 μB", "binding_eV": {"r²SCAN": 0.61, "HSE06": 0.67}}, "−1": {"r²SCAN at the core": "4 In at 2.18–2.23 Å, 1.0 μB, but not stable while the clean core is neutral, so the core itself may hold these carriers", "r²SCAN in the perfect crystal": "4 In at 2.24 Å, 0.9 μB, and metastable, as freeing carriers to a band gains 0.40 eV"}, "−2": {"r²SCAN at the core": "4 In at 2.16–2.24 Å, 0.0 μB, but not stable while the clean core is neutral, so the core itself may hold these carriers", "r²SCAN in the perfect crystal": "leaves electrons in a band"}}, "charge_levels": {"about": "Transitions between the charges that count, in eV above the perfect crystal's valence edge, so with no shallow, hydrogen-like ones. HSE06 has only the charges that r²SCAN makes stable, or nearly so, in or near its gap, at the core or in the crystal. The core's are given only within the window in which the clean core stays neutral, as judged by the clean array's bands and by opening or forming a bond to trap two carriers, with like trials of one.", "r²SCAN": {"crystal's_gap": 1.03, "in_the_perfect_crystal": "none found", "window": [0.22, 0.89], "at_the_core": "none found", "binding_eV_with_the_Fermi_level_at_the_window's_ends": [0.61, 0.61]}, "HSE06": {"crystal's_gap": 1.36, "in_the_perfect_crystal": "none found", "window": [0.24, 1.2], "at_the_core": "none found", "binding_eV_with_the_Fermi_level_at_the_window's_ends": [0.67, 0.67]}}, "by_place": {"about": "r²SCAN's binding at each unlike place that it relaxed, with the charge 0 there and in the perfect crystal.", "columns": ["x from the core's middle (Å)", "y", "the clean site's volume (% over the crystal's)", "nearest atoms", "binding (eV)"], "rows": [[-0.4, 3.6, -4.7, "4 In at 2.19–2.22 Å", 0.61], [3.1, 3.5, -4.0, "4 In at 2.20–2.23 Å", 0.49], [-3.8, 3.3, -1.8, "4 In at 2.20–2.25 Å", 0.23], [-2.1, -0.1, 0.7, "4 In at 2.15–2.32 Å", 0.09], [-10.0, 10.1, -0.1, "4 In at 2.24–2.25 Å", 0.01, "between the dislocations"], [0.0, -3.4, 14.2, "4 In at 2.25–2.43 Å", -1.07]]}, "structures_in_r²SCAN": {"about": "Of the main states. Atoms are given in Å from the guest, with z along the line, and at the core y normal to {111}. The crystal's nearest neighbours are 2.56 Å apart. A Löwdin charge depends on its basis, and suits only a comparison of the two places.", "clean_core": {"period_ang": 4.18, "in_8.35_ang_of_line": {"rings_of_3_4_5_or_7_atoms": {"5": 2, "7": 6}, "atoms_without_their_four_usual_neighbours": {"In bonded to 1 In and 2 P": 2, "In bonded to 1 In and 3 P": 2}}, "shortest_and_longest_bonds_ang": {"In–P": [2.48, 2.73], "In–In": [2.75, 2.75]}, "least_and_greatest_bond_angle_deg": [92, 144]}, "at_the_core": {"ang_from_the_core's_middle": 3.6, "side": "the extra half-plane's (compressed)", "clean_site's_Voronoi_volume_percent_over_the_crystal's": -4.7, "clean_site's_neighbours": {"In": 4}, "electron's_potential_energy_at_the_clean_site_over_the_far_atoms'_eV": 0.09, "nearest_atoms": "4 In at 2.19–2.22 Å", "ang_off_its_site": 0.19, "host_atoms_that_moved_over_0.3_bonds": 0, "Lowdin_charge_e": -0.83, "moment_added_to_the_cell_muB": 0.0, "atoms": ["N 0.00 0.00 0.00", "In 0.29 -2.09 0.57", "In -1.02 0.64 -1.84", "In 2.09 0.73 -0.18", "In -1.07 0.71 1.81", "P 3.39 -0.12 1.81", "P -3.36 -0.31 -1.84", "P 2.28 3.23 -0.17", "P -1.22 3.16 -2.06", "P -1.22 3.21 2.04", "P -0.02 -0.15 4.00", "P -1.70 -3.62 0.47", "P 3.34 -0.16 -2.26", "P -3.37 -0.28 2.23", "P -0.04 -0.12 -4.14", "In 2.85 -2.60 1.55", "In 0.29 -2.50 -3.37", "In -3.04 -2.84 -1.63"]}, "in_the_perfect_crystal": {"nearest_atoms": "4 In at 2.25 Å", "ang_off_its_site": 0.0, "host_atoms_that_moved_over_0.3_bonds": 0, "Lowdin_charge_e": -0.81, "moment_added_to_the_cell_muB": 0.0, "relaxation_volume_from_the_cell's_pressure_ang3": -25.2, "atoms": ["N 0.00 0.00 0.00", "In 0.00 -2.25 0.00", "In 2.12 0.75 0.00", "In -1.06 0.75 1.84", "In -1.06 0.75 -1.84", "P -1.18 3.33 -2.04", "P -1.18 3.33 2.04", "P 1.18 -3.33 -2.04", "P -3.53 0.00 -2.04", "P -3.53 0.00 2.04", "P 3.53 0.00 -2.04", "P 3.53 0.00 2.04", "P 1.18 -3.33 2.04", "P 2.36 3.33 0.00", "P -2.35 -3.33 0.00", "P 0.00 0.00 4.09", "P 0.00 0.00 -4.09"]}}, "run_times": ["r²SCAN relaxation of the host alone in the dipole's cell, with a search for lower electronic states, in our DFT code (576 atoms): 53 s on one H200.", "a search of a defect's sites and shapes, with the learned potential PET-MAD, 2 runs (576 atoms): 194 to 343 s each on 16 vCPUs (AMD EPYC, Intel Xeon).", "r²SCAN relaxation of the defect in the dipole's cell, with a search for lower electronic states, in our DFT code, 23 runs (576 atoms): 52 to 367 s each on one H100.", "relaxations with a learned potential, and not DFT, 8 runs (576 atoms): 3 to 7 s each on one shared H100.", "r²SCAN relaxation of the host after the guest has left, in the dipole's cell, with a search for lower electronic states, in our DFT code, 4 runs (576 atoms): 57 to 73 s each on one H100.", "HSE06 single point of the defect in the dipole's cell, with a search for lower electronic states, in our DFT code, 3 runs (576 atoms): 117 to 126 s each on one H100.", "HSE06 single point of the host alone in the dipole's cell, with a search for lower electronic states, in our DFT code (576 atoms): 116 s on one H100.", "r²SCAN relaxation of carriers that the clean core traps, in the dipole's cell, with a search for lower electronic states, in our DFT code, 6 runs (576 atoms): 145 to 476 s each on one H100.", "HSE06 single point of carriers that the clean core traps, in the dipole's cell, with a search for lower electronic states, in our DFT code, 3 runs (576 atoms): 125 to 128 s each on one H100.", "dielectric-dependent r²SCAN hybrid single point of the defect in the dipole's cell, with a search for lower electronic states, in our DFT code (576 atoms): 163 s on one H100.", "dielectric-dependent r²SCAN hybrid single point of the host alone in the dipole's cell, with a search for lower electronic states, in our DFT code (576 atoms): 153 s on one H100.", "r²SCAN relaxation of the host alone in the perfect supercell, with a search for lower electronic states, in our DFT code (576 atoms): 46 s on one H100.", "r²SCAN relaxation of the defect in the perfect supercell, with a search for lower electronic states, in our DFT code, 5 runs (576 atoms): 49 to 78 s each on one H100.", "HSE06 single point of the defect in the perfect supercell, with a search for lower electronic states, in our DFT code (576 atoms): 132 s on one H100.", "HSE06 single point of the host alone in the perfect supercell, with a search for lower electronic states, in our DFT code (576 atoms): 111 s on one H200.", "dielectric-dependent r²SCAN hybrid single point of the defect in the perfect supercell, with a search for lower electronic states, in our DFT code (576 atoms): 168 s on one H100.", "dielectric-dependent r²SCAN hybrid single point of the host alone in the perfect supercell, with a search for lower electronic states, in our DFT code (576 atoms): 148 s on one H200."]}